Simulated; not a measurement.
{"series": "A free film of polar orthorhombic (Pca2₁) Hf0.5Zr0.5O2 with (111) faces, 8 layers of cations thick, at its crystal's own lattice", "what_changes": "what cancels the polarisation's bound charge", "about": "These values are gathered from the members' own records, and the series may have further members that aren't given here. A pair of members is compared in the methods that have both. The methods disagree on it if two put it in opposite orders, each by more than any stated margin, and it's otherwise too close to tell if one is within that margin. Signs are counted likewise. A percentage is null where the mean size is within the margin. Agreement between methods doesn't show that they're right.", "quantities": [{"quantity": "the film's gap, in eV", "methods_and_checks": [{"for": ["nothing"], "about": "Single points, in VASP unless another code is named, on r²SCAN+rVV10 structures that the learned potential PET-MAD searched, at 0 K with static nuclei. One-shot HSE06 is HSE06's energy and levels on r²SCAN+rVV10's orbitals, without self-consistency. The crystals' ionisation energies in HSE06, one-shot or self-consistent, against 9 from photoemission on oxides and GaN: 7% off on average (our mark is 10%), and 3 are too large in size; the changes between them are 71% off (mark 50%), and 24 of 27 go the right way. This missed our marks. A search with twice the effort, from another seed, found a lower form, by over 0.02 J/m², in 0 of 40 bare films that keep their phase. The largest gain was 0.00 J/m², or 0% of their mean surface energy. The records give the forms so found, but a film with no such start may have missed as much. One-shot gaps are wider than self-consistent ones by 10% in TiO2, 32% in CeO2, and within 5% of them in our other compounds that had both."}, {"for": ["1 × (F⁻ added on the polarisation's positive face and O replaced by F on its negative one)"], "about": "Single points, in VASP unless another code is named, on r²SCAN+rVV10 structures that the learned potential PET-MAD searched, at 0 K with static nuclei. One-shot HSE06 is HSE06's energy and levels on r²SCAN+rVV10's orbitals, without self-consistency. The crystals' ionisation energies in HSE06, one-shot or self-consistent, against 9 from photoemission on oxides and GaN: 7% off on average (our mark is 10%), and 3 are too large in size; the changes between them are 71% off (mark 50%), and 24 of 27 go the right way. This missed our marks. A search with twice the effort, from another seed, found a lower form, by over 0.02 J/m², in 3 of 34 films with an ending or moved ions that keep their phase. The largest gain was 0.09 J/m², or 8% of their mean surface energy. The records give the forms so found, but a film with no such start may have missed as much. One-shot gaps are wider than self-consistent ones by 10% in TiO2, 32% in CeO2, and within 5% of them in our other compounds that had both."}, {"for": ["1 × (OH⁻ added on the polarisation's positive face and H⁺ added on its negative one)"], "about": "Single points, in VASP unless another code is named, on r²SCAN+rVV10 structures that the learned potential PET-MAD searched, at 0 K with static nuclei. One-shot HSE06 is HSE06's energy and levels on r²SCAN+rVV10's orbitals, without self-consistency. The crystals' ionisation energies in HSE06, one-shot or self-consistent, against 9 from photoemission on oxides and GaN: 7% off on average (our mark is 10%), and 3 are too large in size; the changes between them are 71% off (mark 50%), and 24 of 27 go the right way. This missed our marks. A search with twice the effort, from another seed, found a lower form, by over 0.02 J/m², in 3 of 34 films with an ending or moved ions that keep their phase. The largest gain was 0.09 J/m², or 8% of their mean surface energy. The records give the forms so found, but a film with no such start may have missed as much. With hydrogen on the faces, the levels depend on which of several nearly tied arrangements is lowest. In 33 of our first 94 watered films with several forms, those within 0.1 eV of each other differed by over 0.5 eV in the vacuum's step, and by up to 1.9 eV, or 30% of an ionisation energy. One-shot gaps are wider than self-consistent ones by 10% in TiO2, 32% in CeO2, and within 5% of them in our other compounds that had both."}], "members": [{"member": "nothing", "note": "Its faces have over 11 μC/cm² of uncancelled charge.", "r²SCAN+rVV10": 1.6, "one-shot HSE06": 2.81}, {"member": "1 × (F⁻ added on the polarisation's positive face and O replaced by F on its negative one)", "note": "A triplet of the film was tried, and didn't converge.", "r²SCAN+rVV10": 4.07, "one-shot HSE06": 5.31}, {"member": "1 × (OH⁻ added on the polarisation's positive face and H⁺ added on its negative one)", "r²SCAN+rVV10": 3.9, "one-shot HSE06": 5.14}], "agreement": {"margin": 0.05, "one-shot HSE06 against r²SCAN+rVV10": {"on_each_member's_sign": {"agree": 3, "disagree": 0}, "on_each_pair's_order": {"agree": 3, "disagree": 0}, "mean_difference": 1.23, "mean_absolute_difference_as_percent_of_the_mean_size": 38.6, "mean_absolute_difference_in_changes_between_members_as_percent_of_their_mean_size": 1.2}}}, {"quantity": "the crystal's ionisation energy through the film's faces, as their mean, in eV", "methods_and_checks": [{"for": ["nothing"], "about": "Single points, in VASP unless another code is named, on r²SCAN+rVV10 structures that the learned potential PET-MAD searched, at 0 K with static nuclei. One-shot HSE06 is HSE06's energy and levels on r²SCAN+rVV10's orbitals, without self-consistency. The crystals' ionisation energies in HSE06, one-shot or self-consistent, against 9 from photoemission on oxides and GaN: 7% off on average (our mark is 10%), and 3 are too large in size; the changes between them are 71% off (mark 50%), and 24 of 27 go the right way. This missed our marks. A search with twice the effort, from another seed, found a lower form, by over 0.02 J/m², in 0 of 40 bare films that keep their phase. The largest gain was 0.00 J/m², or 0% of their mean surface energy. The records give the forms so found, but a film with no such start may have missed as much. One-shot gaps are wider than self-consistent ones by 10% in TiO2, 32% in CeO2, and within 5% of them in our other compounds that had both."}, {"for": ["1 × (F⁻ added on the polarisation's positive face and O replaced by F on its negative one)"], "about": "Single points, in VASP unless another code is named, on r²SCAN+rVV10 structures that the learned potential PET-MAD searched, at 0 K with static nuclei. One-shot HSE06 is HSE06's energy and levels on r²SCAN+rVV10's orbitals, without self-consistency. The crystals' ionisation energies in HSE06, one-shot or self-consistent, against 9 from photoemission on oxides and GaN: 7% off on average (our mark is 10%), and 3 are too large in size; the changes between them are 71% off (mark 50%), and 24 of 27 go the right way. This missed our marks. A search with twice the effort, from another seed, found a lower form, by over 0.02 J/m², in 3 of 34 films with an ending or moved ions that keep their phase. The largest gain was 0.09 J/m², or 8% of their mean surface energy. The records give the forms so found, but a film with no such start may have missed as much. One-shot gaps are wider than self-consistent ones by 10% in TiO2, 32% in CeO2, and within 5% of them in our other compounds that had both."}, {"for": ["1 × (OH⁻ added on the polarisation's positive face and H⁺ added on its negative one)"], "about": "Single points, in VASP unless another code is named, on r²SCAN+rVV10 structures that the learned potential PET-MAD searched, at 0 K with static nuclei. One-shot HSE06 is HSE06's energy and levels on r²SCAN+rVV10's orbitals, without self-consistency. The crystals' ionisation energies in HSE06, one-shot or self-consistent, against 9 from photoemission on oxides and GaN: 7% off on average (our mark is 10%), and 3 are too large in size; the changes between them are 71% off (mark 50%), and 24 of 27 go the right way. This missed our marks. A search with twice the effort, from another seed, found a lower form, by over 0.02 J/m², in 3 of 34 films with an ending or moved ions that keep their phase. The largest gain was 0.09 J/m², or 8% of their mean surface energy. The records give the forms so found, but a film with no such start may have missed as much. With hydrogen on the faces, the levels depend on which of several nearly tied arrangements is lowest. In 33 of our first 94 watered films with several forms, those within 0.1 eV of each other differed by over 0.5 eV in the vacuum's step, and by up to 1.9 eV, or 30% of an ionisation energy. One-shot gaps are wider than self-consistent ones by 10% in TiO2, 32% in CeO2, and within 5% of them in our other compounds that had both."}], "members": [{"member": "nothing", "note": "Its faces have over 11 μC/cm² of uncancelled charge."}, {"member": "1 × (F⁻ added on the polarisation's positive face and O replaced by F on its negative one)", "note": "A triplet of the film was tried, and didn't converge.", "r²SCAN+rVV10": 7.42, "one-shot HSE06": 8.16}, {"member": "1 × (OH⁻ added on the polarisation's positive face and H⁺ added on its negative one)", "r²SCAN+rVV10": 6.69, "one-shot HSE06": 7.44}], "agreement": {"margin": 0.05, "one-shot HSE06 against r²SCAN+rVV10": {"on_each_member's_sign": {"agree": 2, "disagree": 0}, "on_each_pair's_order": {"agree": 1, "disagree": 0}, "mean_difference": 0.745, "mean_absolute_difference_as_percent_of_the_mean_size": 10.6, "mean_absolute_difference_in_changes_between_members_as_percent_of_their_mean_size": 1.4}}}, {"quantity": "the mean surface stress, in N/m", "methods_and_checks": [{"for": ["nothing"], "about": "Single points, in VASP unless another code is named, on r²SCAN+rVV10 structures that the learned potential PET-MAD searched, at 0 K with static nuclei. One-shot HSE06 is HSE06's energy and levels on r²SCAN+rVV10's orbitals, without self-consistency. It hasn't been checked against measurements. A search with twice the effort, from another seed, found a lower form, by over 0.02 J/m², in 0 of 40 bare films that keep their phase. The largest gain was 0.00 J/m², or 0% of their mean surface energy. The records give the forms so found, but a film with no such start may have missed as much."}, {"for": ["1 × (F⁻ added on the polarisation's positive face and O replaced by F on its negative one)", "1 × (OH⁻ added on the polarisation's positive face and H⁺ added on its negative one)"], "about": "Single points, in VASP unless another code is named, on r²SCAN+rVV10 structures that the learned potential PET-MAD searched, at 0 K with static nuclei. One-shot HSE06 is HSE06's energy and levels on r²SCAN+rVV10's orbitals, without self-consistency. It hasn't been checked against measurements. A search with twice the effort, from another seed, found a lower form, by over 0.02 J/m², in 3 of 34 films with an ending or moved ions that keep their phase. The largest gain was 0.09 J/m², or 8% of their mean surface energy. The records give the forms so found, but a film with no such start may have missed as much."}], "members": [{"member": "nothing", "note": "Its faces have over 11 μC/cm² of uncancelled charge."}, {"member": "1 × (F⁻ added on the polarisation's positive face and O replaced by F on its negative one)", "note": "A triplet of the film was tried, and didn't converge.", "r²SCAN+rVV10": 3.96}, {"member": "1 × (OH⁻ added on the polarisation's positive face and H⁺ added on its negative one)", "r²SCAN+rVV10": 4.18}]}, {"quantity": "the vacuum's level beside the polarisation's negative face, over that beside its positive one, in eV", "methods_and_checks": [{"for": ["nothing"], "about": "Single points, in VASP unless another code is named, on r²SCAN+rVV10 structures that the learned potential PET-MAD searched, at 0 K with static nuclei. One-shot HSE06 is HSE06's energy and levels on r²SCAN+rVV10's orbitals, without self-consistency. It hasn't been checked against measurements. A search with twice the effort, from another seed, found a lower form, by over 0.02 J/m², in 0 of 40 bare films that keep their phase. The largest gain was 0.00 J/m², or 0% of their mean surface energy. The records give the forms so found, but a film with no such start may have missed as much."}, {"for": ["1 × (F⁻ added on the polarisation's positive face and O replaced by F on its negative one)"], "about": "Single points, in VASP unless another code is named, on r²SCAN+rVV10 structures that the learned potential PET-MAD searched, at 0 K with static nuclei. One-shot HSE06 is HSE06's energy and levels on r²SCAN+rVV10's orbitals, without self-consistency. It hasn't been checked against measurements. A search with twice the effort, from another seed, found a lower form, by over 0.02 J/m², in 3 of 34 films with an ending or moved ions that keep their phase. The largest gain was 0.09 J/m², or 8% of their mean surface energy. The records give the forms so found, but a film with no such start may have missed as much."}, {"for": ["1 × (OH⁻ added on the polarisation's positive face and H⁺ added on its negative one)"], "about": "Single points, in VASP unless another code is named, on r²SCAN+rVV10 structures that the learned potential PET-MAD searched, at 0 K with static nuclei. One-shot HSE06 is HSE06's energy and levels on r²SCAN+rVV10's orbitals, without self-consistency. It hasn't been checked against measurements. A search with twice the effort, from another seed, found a lower form, by over 0.02 J/m², in 3 of 34 films with an ending or moved ions that keep their phase. The largest gain was 0.09 J/m², or 8% of their mean surface energy. The records give the forms so found, but a film with no such start may have missed as much. With hydrogen on the faces, the levels depend on which of several nearly tied arrangements is lowest. In 33 of our first 94 watered films with several forms, those within 0.1 eV of each other differed by over 0.5 eV in the vacuum's step, and by up to 1.9 eV, or 30% of an ionisation energy."}], "members": [{"member": "nothing", "note": "Its faces have over 11 μC/cm² of uncancelled charge.", "r²SCAN+rVV10": 3.11, "r²SCAN": 3.12, "PBEsol": 2.83, "LDA": 2.83}, {"member": "1 × (F⁻ added on the polarisation's positive face and O replaced by F on its negative one)", "note": "A triplet of the film was tried, and didn't converge.", "r²SCAN+rVV10": -0.71, "r²SCAN": -0.71, "PBEsol": -0.63, "LDA": -0.6}, {"member": "1 × (OH⁻ added on the polarisation's positive face and H⁺ added on its negative one)", "r²SCAN+rVV10": -0.79, "r²SCAN": -0.8, "PBEsol": -0.72, "LDA": -0.71}], "agreement": {"margin": 0.05, "all methods": {"on_each_member's_sign": {"agree": 3, "disagree": 0}, "on_each_pair's_order": {"agree": 3, "disagree": 0}}, "r²SCAN against r²SCAN+rVV10": {"on_each_member's_sign": {"agree": 3, "disagree": 0}, "on_each_pair's_order": {"agree": 3, "disagree": 0}, "mean_difference": 0.0, "mean_absolute_difference_as_percent_of_the_mean_size": 0.4, "mean_absolute_difference_in_changes_between_members_as_percent_of_their_mean_size": 0.5}, "PBEsol against r²SCAN+rVV10": {"on_each_member's_sign": {"agree": 3, "disagree": 0}, "on_each_pair's_order": {"agree": 3, "disagree": 0}, "mean_difference": -0.0433, "mean_absolute_difference_as_percent_of_the_mean_size": 9.3, "mean_absolute_difference_in_changes_between_members_as_percent_of_their_mean_size": 9.2}, "LDA against r²SCAN+rVV10": {"on_each_member's_sign": {"agree": 3, "disagree": 0}, "on_each_pair's_order": {"agree": 3, "disagree": 0}, "mean_difference": -0.03, "mean_absolute_difference_as_percent_of_the_mean_size": 10.2, "mean_absolute_difference_in_changes_between_members_as_percent_of_their_mean_size": 10.0}}}, {"quantity": "the polar shift in the film's middle, as a percentage of the crystal's", "methods_and_checks": [{"for": ["nothing"], "about": "Single points, in VASP unless another code is named, on r²SCAN+rVV10 structures that the learned potential PET-MAD searched, at 0 K with static nuclei. One-shot HSE06 is HSE06's energy and levels on r²SCAN+rVV10's orbitals, without self-consistency. It hasn't been checked against measurements. A search with twice the effort, from another seed, found a lower form, by over 0.02 J/m², in 0 of 40 bare films that keep their phase. The largest gain was 0.00 J/m², or 0% of their mean surface energy. The records give the forms so found, but a film with no such start may have missed as much."}, {"for": ["1 × (F⁻ added on the polarisation's positive face and O replaced by F on its negative one)"], "about": "Single points, in VASP unless another code is named, on r²SCAN+rVV10 structures that the learned potential PET-MAD searched, at 0 K with static nuclei. One-shot HSE06 is HSE06's energy and levels on r²SCAN+rVV10's orbitals, without self-consistency. It hasn't been checked against measurements. A search with twice the effort, from another seed, found a lower form, by over 0.02 J/m², in 3 of 34 films with an ending or moved ions that keep their phase. The largest gain was 0.09 J/m², or 8% of their mean surface energy. The records give the forms so found, but a film with no such start may have missed as much."}, {"for": ["1 × (OH⁻ added on the polarisation's positive face and H⁺ added on its negative one)"], "about": "Single points, in VASP unless another code is named, on r²SCAN+rVV10 structures that the learned potential PET-MAD searched, at 0 K with static nuclei. One-shot HSE06 is HSE06's energy and levels on r²SCAN+rVV10's orbitals, without self-consistency. It hasn't been checked against measurements. A search with twice the effort, from another seed, found a lower form, by over 0.02 J/m², in 3 of 34 films with an ending or moved ions that keep their phase. The largest gain was 0.09 J/m², or 8% of their mean surface energy. The records give the forms so found, but a film with no such start may have missed as much. With hydrogen on the faces, the levels depend on which of several nearly tied arrangements is lowest. In 33 of our first 94 watered films with several forms, those within 0.1 eV of each other differed by over 0.5 eV in the vacuum's step, and by up to 1.9 eV, or 30% of an ionisation energy."}], "members": [{"member": "nothing", "note": "Its faces have over 11 μC/cm² of uncancelled charge.", "r²SCAN+rVV10": 75.0}, {"member": "1 × (F⁻ added on the polarisation's positive face and O replaced by F on its negative one)", "note": "A triplet of the film was tried, and didn't converge.", "r²SCAN+rVV10": 104.0}, {"member": "1 × (OH⁻ added on the polarisation's positive face and H⁺ added on its negative one)", "r²SCAN+rVV10": 104.0}]}]}